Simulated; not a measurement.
{"formula": "Ta4N5", "space_group": "I4/m", "property": "shifts of the vibrations at Γ with pressure", "method": {"name": "harmonic modes at Γ, from force constants by perturbation theory in r²SCAN, in cells with 2% less and more volume, with the shape and atoms relaxed", "program": "The DFT code, with our own scripts for the modes and their slopes", "known_error": "In our only test on a metal, Sb, the slope was nearly twice the measured one, while in 14 insulators without moments, half of 62 measured slopes, all under 10 cm⁻¹ per GPa, were met within 0.4."}, "notes": ["A Grüneisen parameter is −d ln ν/d ln V, and a slope is that times the frequency over the bulk modulus, both at zero pressure and 0 K.", "In our tests, two codes' Grüneisen parameters differed by up to 0.15 for lines above 170 cm⁻¹, and mostly by up to 0.4 for those from 90 to 150, and none under 90 was compared. For a line near 90 cm⁻¹ that pressure softens fast, they were −5.9 and −4.4.", "The k-points can move a metal's low modes far: in our tests a denser mesh raised one by half in one metal, and made a large imaginary one real in another.", "The values leave out spin–orbit coupling."], "caution": "Some of these results are doubtful; see the notes after them.", "values": {"highest_mode_slope_cm-1_per_GPa": 3.9, "highest_mode_gruneisen_parameter": 1.73, "least_gruneisen_parameter_of_modes_from_50_cm-1": -0.05, "modes": [{"frequency_cm-1": 107, "symmetry": "Bg", "allowed_in": "Raman", "gruneisen_parameter": 3.6, "slope_cm-1_per_GPa": 1.3, "kinetic_energy_and_motion": "Ta 99%"}, {"frequency_cm-1": 112, "symmetry": "Eu", "allowed_in": "infrared", "gruneisen_parameter": 2.9, "slope_cm-1_per_GPa": 1.0, "kinetic_energy_and_motion": "Ta 98%"}, {"frequency_cm-1": 139, "symmetry": "Eg", "allowed_in": "Raman", "gruneisen_parameter": 1.7, "slope_cm-1_per_GPa": 0.8, "kinetic_energy_and_motion": "Ta 98%"}, {"frequency_cm-1": 148, "symmetry": "Bu", "allowed_in": "neither Raman nor infrared", "gruneisen_parameter": 1.3, "slope_cm-1_per_GPa": 0.6, "kinetic_energy_and_motion": "Ta 99%"}, {"frequency_cm-1": 165, "symmetry": "Bg", "allowed_in": "Raman", "gruneisen_parameter": 1.9, "slope_cm-1_per_GPa": 1.0, "kinetic_energy_and_motion": "Ta 94%"}, {"frequency_cm-1": 178, "symmetry": "Ag", "allowed_in": "Raman", "gruneisen_parameter": 1.45, "slope_cm-1_per_GPa": 0.8, "kinetic_energy_and_motion": "Ta 100%"}, {"frequency_cm-1": 218, "symmetry": "Ag", "allowed_in": "Raman", "gruneisen_parameter": 1.61, "slope_cm-1_per_GPa": 1.1, "kinetic_energy_and_motion": "Ta 100%"}, {"frequency_cm-1": 399, "symmetry": "Au", "allowed_in": "infrared", "gruneisen_parameter": -0.05, "slope_cm-1_per_GPa": -0.1, "kinetic_energy_and_motion": "N 98%"}, {"frequency_cm-1": 430, "symmetry": "Bg", "allowed_in": "Raman", "gruneisen_parameter": 0.93, "slope_cm-1_per_GPa": 1.3, "kinetic_energy_and_motion": "N 95%"}, {"frequency_cm-1": 442, "symmetry": "Eu", "allowed_in": "infrared", "gruneisen_parameter": 1.31, "slope_cm-1_per_GPa": 1.9, "kinetic_energy_and_motion": "N 94%"}, {"frequency_cm-1": 504, "symmetry": "Ag", "allowed_in": "Raman", "gruneisen_parameter": 0.98, "slope_cm-1_per_GPa": 1.6, "kinetic_energy_and_motion": "N 99%"}, {"frequency_cm-1": 559, "symmetry": "Eg", "allowed_in": "Raman", "gruneisen_parameter": 2.05, "slope_cm-1_per_GPa": 3.7, "kinetic_energy_and_motion": "N 98%; stretches Ta–N"}, {"frequency_cm-1": 568, "symmetry": "Au", "allowed_in": "infrared", "gruneisen_parameter": 2.2, "slope_cm-1_per_GPa": 4.0, "kinetic_energy_and_motion": "N 93%; stretches Ta–N"}, {"frequency_cm-1": 569, "symmetry": "Eu", "allowed_in": "infrared", "gruneisen_parameter": 2.01, "slope_cm-1_per_GPa": 3.7, "kinetic_energy_and_motion": "N 97%; stretches Ta–N"}, {"frequency_cm-1": 578, "symmetry": "Bu", "allowed_in": "neither Raman nor infrared", "gruneisen_parameter": 1.74, "slope_cm-1_per_GPa": 3.2, "kinetic_energy_and_motion": "N 99%; stretches Ta–N"}, {"frequency_cm-1": 584, "symmetry": "Bg", "allowed_in": "Raman", "gruneisen_parameter": 2.1, "slope_cm-1_per_GPa": 4.0, "kinetic_energy_and_motion": "N 99%; stretches Ta–N"}, {"frequency_cm-1": 640, "symmetry": "Ag", "allowed_in": "Raman", "gruneisen_parameter": 1.69, "slope_cm-1_per_GPa": 3.5, "kinetic_energy_and_motion": "N 100%; stretches Ta–N"}, {"frequency_cm-1": 692, "symmetry": "Eu", "allowed_in": "infrared", "gruneisen_parameter": 1.73, "slope_cm-1_per_GPa": 3.9, "kinetic_energy_and_motion": "N 98%; stretches Ta–N"}], "bulk_modulus_GPa": 311, "percent_change_of_axes_for_1_percent_of_volume": {"a": 0.37, "c": 0.27}}, "structure": {"cell": {"a": 6.862, "c": 4.267}, "sites": [["Ta", "8h", 0.1055, 0.2832, 0], ["N", "2a", 0, 0, 0], ["N", "8h", 0.1915, 0.5916, 0]], "relaxed_in": "r²SCAN", "starting_structure": "a calculated one from the Materials Project"}, "ground_state": {"method": "r²SCAN", "program": "dft", "energy_above_hull_meV_per_atom": 52, "magnetic_order": "none"}, "notes_on_the_results": {"notes": ["If it's really a metal, free electrons largely hide the infrared lines.", "A separate calculation of its harmonic spectrum, by frozen waves, found no imaginary mode at its own wavevectors."]}, "run_times": {"this_property": ["r²SCAN relaxation in a fixed cell, 5 runs (9 atoms, 864 k-points): from 8 s (1 step) to 15 s (5 steps) on 16 vCPUs (AMD EPYC), summing to 55 s.", "r²SCAN DFPT Γ-point phonons with their ground state, 3 runs (9 atoms, 864 k-points): 6.0 to 7.3 min each on 16 vCPUs (AMD EPYC), summing to 20 min.", "Together these used 5.6 vCPU-hours."]}}